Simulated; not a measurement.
{"series": "Loss of NCO from Zn(NCO)Z as a radical, in the gas", "what_changes": "the ligand Z, which stays", "about": "These values are gathered from the members' own records, and the series may have further members that aren't given here. A pair of members is compared in the methods that have both. The methods disagree on it if two put it in opposite orders, each by more than any stated margin, and it's otherwise too close to tell if one is within that margin. Signs are counted likewise. A percentage is null where the mean size is within the margin. Agreement between methods doesn't show that they're right.", "quantities": [{"quantity": "the reaction's enthalpy at 298 K, in kJ/mol", "methods_and_checks": ["Single points, in Gaussian bases, on PBE0-D3(BJ) structures, with shared vibrational and spin–orbit terms. CCSD(T) is in a triple-zeta basis, with MP2's correction to quadruple zeta. A member may never have been made. The check that follows covers only the members that are marked as within it. On 36 measured main-group bond enthalpies (nearly all to H, halogens or alkyls, and none of them to Ga or In), ωB97M-V is off by a mean of 10 kJ/mol (3.1%), and passes the marks that were set beforehand."], "members": [{"member": "ZnMe(NCO) (Z = Me)", "ωB97M-V": 445.1, "PBE0-D3(BJ)": 438.0, "r²SCAN-D4": 433.0, "ωB97M(2)": 454.3, "CCSD(T)": 460.1}, {"member": "ZnCl(NCO) (Z = Cl)", "ωB97M-V": 416.0, "PBE0-D3(BJ)": 408.7, "r²SCAN-D4": 403.6, "ωB97M(2)": 423.4, "CCSD(T)": 431.5}, {"member": "Zn(NCO)2 (Z = NCO, isocyanato)", "ωB97M-V": 425.6, "PBE0-D3(BJ)": 419.0, "r²SCAN-D4": 412.3, "ωB97M(2)": 431.1, "CCSD(T)": 439.4}], "agreement": {"margin": 4.0, "all methods": {"on_each_member's_sign": {"agree": 3, "disagree": 0}, "on_each_pair's_order": {"agree": 3, "disagree": 0}}, "PBE0-D3(BJ) against ωB97M-V": {"on_each_member's_sign": {"agree": 3, "disagree": 0}, "on_each_pair's_order": {"agree": 3, "disagree": 0}, "mean_difference": -7.0, "mean_absolute_difference_as_percent_of_the_mean_size": 1.6, "mean_absolute_difference_in_changes_between_members_as_percent_of_their_mean_size": 2.4}, "r²SCAN-D4 against ωB97M-V": {"on_each_member's_sign": {"agree": 3, "disagree": 0}, "on_each_pair's_order": {"agree": 3, "disagree": 0}, "mean_difference": -12.6, "mean_absolute_difference_as_percent_of_the_mean_size": 2.9, "mean_absolute_difference_in_changes_between_members_as_percent_of_their_mean_size": 4.1}, "ωB97M(2) against ωB97M-V": {"on_each_member's_sign": {"agree": 3, "disagree": 0}, "on_each_pair's_order": {"agree": 3, "disagree": 0}, "mean_difference": 7.37, "mean_absolute_difference_as_percent_of_the_mean_size": 1.7, "mean_absolute_difference_in_changes_between_members_as_percent_of_their_mean_size": 12.7}, "CCSD(T) against ωB97M-V": {"on_each_member's_sign": {"agree": 3, "disagree": 0}, "on_each_pair's_order": {"agree": 3, "disagree": 0}, "mean_difference": 14.8, "mean_absolute_difference_as_percent_of_the_mean_size": 3.4, "mean_absolute_difference_in_changes_between_members_as_percent_of_their_mean_size": 5.8}}}, {"quantity": "the length of the bond that breaks, in Å", "methods_and_checks": ["Relaxed in PBE0-D3(BJ), in the DFT code. On 33 measured gas-phase bond lengths, PBE0-D3(BJ) is off by a mean of 0.009 Å (0.5%), and passes the marks that were set beforehand."], "members": [{"member": "ZnMe(NCO) (Z = Me)", "PBE0-D3(BJ)": 1.793}, {"member": "ZnCl(NCO) (Z = Cl)", "PBE0-D3(BJ)": 1.777}, {"member": "Zn(NCO)2 (Z = NCO, isocyanato)", "PBE0-D3(BJ)": 1.768}]}]}